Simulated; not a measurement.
{"formula": "Y3PtIn3Sn2", "space_group": "P-62m", "property": "optical response and colour of a metal", "method": {"name": "r²SCAN", "program": "dft", "known_error": "In our tests on 21 metals, its reflectance near 633 nm missed the measured one by 4 percentage points in the median, but by 19 to 28 in copper, TiN and AuAl₂, and in an earlier test by 38 in VN."}, "notes": ["The spectrum is that of independent particles, without local fields or spin–orbit coupling. The free electrons' damping isn't calculated, but taken as 0.1 eV. The transitions between bands are smeared by 0.1 eV, and their lifetimes, which would smooth peaks and dips, are left out.", "A reflectance is a flat surface's at normal incidence, and the colour is that of its mirror reflection in daylight. They and ε are means over polarisations. The film is free-standing and has that mean ε, and the sunlight is AM1.5G. The sphere is far smaller than the wavelength, and a value for a range is a mean over photon energy.", "The lowest plasmon is taken as the first energy at which ε₁ rises through zero with an ε₂ under 2, or under 5 if that zero is sharp. The strongest peak of energy loss can lie far higher. Over 8 eV ε₁ often grazes zero, so the plasmon can be many eV wide, and another zero could have counted. Its energy hasn't been tested against measurement."], "structure": {"cell": {"a": 7.586, "c": 4.404}, "sites": [["Y", "3f", 0.392, 0, 0], ["Pt", "1a", 0, 0, 0], ["In", "3g", 0.7641, 0, 0.5], ["Sn", "2d", "1/3", "2/3", 0.5]], "relaxed_in": "r²SCAN", "starting_structure": "a calculated one from the Alexandria database"}, "values": {"unscreened_plasma_energy_of_free_electrons_eV": 3.47, "least_unscreened_plasma_energy_over_polarisations_eV": 3.04, "polarisation_of_plasmon_and_onset": "across c", "lowest_plasmon_eV": 13.12, "interband_onset_eV": null, "reflectance_percent": {"450 nm": 52, "550 nm": 53, "633 nm": 52, "650 nm": 52}, "permittivity_at_633_nm": {"ε1": 8.7, "ε2": 24}, "interband_ε2": {"0.5 eV": 19, "0.75 eV": 14, "1 eV": 14, "1.25 eV": 21, "1.5 eV": 25, "2 eV": 24, "3 eV": 18, "5 eV": 7.1}, "colour_CIELAB": {"L*": 78, "a*": -1, "b*": 1, "C*": 1}, "sunlight_absorbed_by_an_opaque_piece_percent": 48, "daylight_through_a_10_nm_film_percent": 19, "width_of_hyperbolic_range_eV": 0.0, "absorption_of_a_small_sphere_in_water_um2_per_um3": {"400 to 700 nm": 11, "700 to 1350 nm": 4.4}, "mean_interband_ε2_from_800_to_2500_nm": 18}, "ground_state": {"method": "r²SCAN", "program": "dft", "energy_above_hull_meV_per_atom": 24, "magnetic_order": "none"}, "notes_on_the_results": {"notes": ["The free electrons' plasma energy is 3.47 eV (3.7 across c and 3.0 along c). The plasmon is given for light polarised across c, where the crystal conducts best. That polarisation's ε₁ first rises through zero at 0.82 eV, but with an ε₂ of 19 that is too damped to count as a plasmon. The lowest zero that is sharp, or has little loss, is the plasmon at 13.12 eV.", "Up to 8 eV, the mean ε₂ of the transitions between bands has a local peak of 25 at 1.6 eV. For light polarised across c, the ε₂ of the transitions between bands is already over 1 at 0.3 eV, the lowest energy that is looked at, so no onset is given. A clear window, in which it stays under 1 just above the plasmon, is looked for only where the plasmon lies under 5 eV.", "At 633 nm, depending on the polarisation, it reflects 53% across c and 50% along c, a contrast of 4 points by the unrounded values.", "The absorption of a small sphere of it in water has no strong, clear peak between 0.5 and 5 eV, but rises to 77 μm² per μm³ by 5 eV. The sphere's plasmon needs ε₁ near −3.5 and a small ε₂.", "From 2.71 eV to 3.37 eV, ε₁ is negative for one polarisation and positive for another, and that is the widest of several such stretches. But to count as hyperbolic it has to be larger in size than ε₂ in both, and no such range is 0.05 eV wide. Within that stretch it comes nearest at 3.16 eV, where ε is −4.6 + 17i across c and 5.9 + 21i along c."]}, "run_times": {"this_property": ["r²SCAN single point with independent-particle optics (9 atoms, 360 k-points, 143 bands, k·p interpolation between the k-points): 1.8 min on 4 vCPUs (AMD EPYC)."]}}